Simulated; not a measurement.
{"formula": "Gd3Y13O24", "space_group": "C2", "property": "spontaneous polarisation and its reversal", "method": {"name": "r²SCAN, by the Berry phase along a path from a relaxed non-polar structure, at 0 K", "program": "The DFT code, with our own scripts for that structure, the path, the branch and the barrier", "known_error": "In our tests on 22 ferroelectric phases, the polarisation at 0 K was typically 28% from the one measured at finite temperature and usually too high, by half or more in all five with barriers under 5 meV per atom. At worst it was 6.6 times the measured one in SrBi₂Ta₂O₉ and 3.5 times in Sn₂P₂S₆, or 1.9 and 2.3 times other published values, which we took up only after seeing those misses. No measurement tests the barrier or the field."}, "notes": ["The polarisation by this route is the change from the reference, a non-polar structure halfway to the reversed crystal, on the one branch that the Berry phase follows over 11 points of a path from there to the crystal, which are interpolated and not relaxed. It is the charge that this route carries, and one that moves other atoms, or turns whole molecules, can give another size or the opposite sign.", "The reference was relaxed with its symmetry held, and is given with its own axes, origin and order of sites.", "The shifts of the crystal's sites run from the reference to the crystal, and are measured from the mean of the O atoms.", "The reference is the top of the path. Another route could be easier.", "The ideal field comes from the path's steepest slope of the energy against the polarisation, with the whole crystal turning over at once. Real crystals switch at far lower fields, by moving the walls between domains, if they don't break down first.", "Of four far references that were found, DFT was given only the two that a learned potential, PET-OMat, chose after relaxing each itself. No value here is the potential's.", "Beside a near reference, a far one is taken for the top of the polar well only where a firm path with a low barrier leads to it.", "The remaining notes are on the crystal's structure and ground state.", "The gap in r²SCAN is typically 20 to 30% too narrow, by our tests.", "r²SCAN can choose the wrong magnetic order, or give one to a crystal that really has none."], "caution": "Some of these results are doubtful; see the notes after them.", "structure": {"cell": {"a": 15.044, "b": 10.648, "c": 10.641, "beta": 134.94}, "sites": [["Gd", "2a", 0, 0, 0], ["Gd", "4c", 0.2178, 0.5314, 0.968], ["Y", "2a", 0, 0.4981, 0], ["Y", "2b", 0, 0.064, 0.5], ["Y", "2b", 0, 0.5648, 0.5], ["Y", "4c", 0.0017, 0.2825, 0.253], ["Y", "4c", 0.0014, 0.7808, 0.251], ["Y", "4c", 0.2179, 0.0319, 0.4684], ["Y", "4c", 0.2495, 0.7822, 0.7164], ["Y", "4c", 0.2497, 0.281, 0.7818], ["O", "4c", 0.0979, 0.411, 0.7054], ["O", "4c", 0.0978, 0.6519, 0.99], ["O", "4c", 0.0983, 0.9116, 0.4887], ["O", "4c", 0.1, 0.1533, 0.2111], ["O", "4c", 0.1281, 0.1422, 0.7789], ["O", "4c", 0.1291, 0.9189, 0.9773], ["O", "4c", 0.1302, 0.423, 0.2818], ["O", "4c", 0.13, 0.6408, 0.4784], ["O", "4c", 0.1387, 0.3776, 0.0193], ["O", "4c", 0.1389, 0.6848, 0.7581], ["O", "4c", 0.1411, 0.1825, 0.5215], ["O", "4c", 0.1432, 0.8797, 0.2647]], "relaxed_in": "r²SCAN", "starting_structure": "a calculated one from the Materials Project"}, "values": {"spontaneous_polarisation_μC_per_cm2": null, "switching_barrier_upper_bound_meV_per_atom": 167, "polar_well_depth_upper_bound_meV_per_atom": 167, "ideal_switching_field_upper_bound_MV_per_cm": 60.5, "polarisation_by_this_route_μC_per_cm2": 56.7, "its_components_along_the_axes_μC_per_cm2": {"b": 56.7}, "quanta_between_branches_μC_per_cm2": {"b": 28.3}, "shifts_along_the_polarisation_Å": {"Gd1": 0.11, "Gd2": 0.44, "Y1": 0.09, "Y2": 1.22, "Y3": 0.37, "Y4": 0.66, "Y5": 0.65, "Y6": 0.45, "Y7": 0.23, "Y8": 0.24, "O1": 0.2, "O2": 0.1, "O3": 0.28, "O4": 0.13, "O5": 0.58, "O6": -0.75, "O7": -0.71, "O8": 0.49, "O9": 0.43, "O10": -0.59, "O11": -0.61, "O12": 0.44}, "reference_band_gap_eV": 3.6, "reference_energy_above_the_crystal_meV_per_atom": 167, "reference_structure": {"space_group": "F222", "cell": {"a": 9.351, "b": 15.86, "c": 16.125}, "sites": [["Gd", "4a", 0, 0, 0], ["Gd", "8g", 0, 0, 0.2717], ["Y", "4b", 0, 0, 0.5], ["Y", "8f", 0, 0.228, 0], ["Y", "8j", 0.0404, 0.25, 0.25], ["Y", "16k", 0.2296, 0.1361, 0.3905], ["Y", "16k", 0.2309, 0.121, 0.8626], ["O", "8f", 0, 0.3648, 0], ["O", "8g", 0, 0, 0.1382], ["O", "8h", 0.25, 0.25, 0.6007], ["O", "8i", 0.25, 0.1458, 0.25], ["O", "16k", 0.0979, 0.1338, 0.7422], ["O", "16k", 0.1046, 0.2423, 0.1208], ["O", "16k", 0.1514, 0.1149, 0.9944], ["O", "16k", 0.1529, 0.0037, 0.3816]]}}, "ground_state": {"method": "r²SCAN", "program": "dft", "energy_above_hull_meV_per_atom": 1, "magnetic_order": "ferrimagnetic", "kind_of_order_is_decided_in_this_method": false}, "notes_on_the_results": {"notes": ["The polarisation is given as this route's and not as the crystal's, since the crystal nearly has a centre of symmetry but for the order of its elements. The route takes ions to other sites, and the crystal's own distortion may give far less.", "The path has a gap at every point that was calculated.", "The search went on to far references, which take a large shear, or a shift of over 1.2 Å for some atom or 0.56 Å as a root mean square. Their paths' values are printed only for comparison, since a real crystal may well not switch by so long a route.", "A far one, in space group F222, lies 306 meV per atom above the crystal. Its unrelaxed path's barrier is 306 meV per atom, and it carries 14.0 μC/cm².", "A far one, in space group P-1, lies 0.6 meV per atom above the crystal. Its unrelaxed path's barrier is 460 meV per atom, and it carries 0.1 μC/cm².", "The remaining notes are on the crystal's structure and ground state.", "The magnetic order is undecided, since the lowest states are too close to rank with confidence."]}, "run_times": {"this_property": ["r²SCAN relaxation, 7 runs (40 atoms, spin-polarised): from 20 s (16 k-points, 2 steps) to 2.3 min (3×3×3 k-mesh, 20 steps) on 16 vCPUs (AMD EPYC), summing to 7.4 min.", "r²SCAN single point, 4 runs (40 atoms, 4×4×4 k-mesh, spin-polarised): 33 to 68 s each on 16 vCPUs (AMD EPYC), summing to 3.5 min.", "r²SCAN single point with band energies, 7 runs (40 atoms, 4×4×4 k-mesh, spin-polarised): from 57 s (bands at 15 k-points) to 2.7 min (bands at 49 k-points) on 16 vCPUs (AMD EPYC), summing to 11 min.", "r²SCAN single point with Berry-phase polarisation, 43 runs (40 atoms, 3×3×3 k-mesh, spin-polarised): 3.5 to 8.0 min each on 16 vCPUs (AMD EPYC), summing to 3.7 h.", "The learned potential PET-OMat, screening of polarisation-switching paths (40 atoms, 4 paths): 28 s on 4 vCPUs (Intel Xeon).", "Together these used 65 vCPU-hours."]}}